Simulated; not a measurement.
{"formula": "Ba2AuAt", "space_group": "R-3m", "property": "electric field gradients and quadrupole couplings", "method": {"name": "r²SCAN+rVV10", "program": "dft", "known_error": "These runs use's own PAW data, which differ from the ground state's."}, "notes": ["The gradients are for atoms at rest. Vzz is the tensor's principal value of largest size. A coupling is the size of eQVzz/h, for the isotope's tabulated quadrupole moment Q (Stone, IAEA, INDC(NDS)-0833, 2021).", "Spin–orbit coupling is left out, which can move the gradients at and beside Au and At. In our tests it moved some heavy elements' by next to nothing, and Bi's in Bi₂Se₃ by over half.", "We haven't compared a gradient at At with measurement, so the known error doesn't cover it.", "The remaining notes are on the crystal's structure and ground state.", "Nearly all the compounds of At from which the hull is built are copies of like elements' compounds, so a missing competing phase is likelier than usual.", "Spin–orbit coupling, left out unless a result names it, is strong in At. In our r²SCAN tests it raised four astatides' formation energies by 0.2 eV per At atom, lowered KAtF₄'s by as much, and narrowed the astatides' gaps by up to 0.9 eV.", "The ground state's two gaps alone don't show whether spin–orbit coupling has inverted the bands."], "caution": "Some of these results are doubtful; see the notes after them.", "structure": {"cell": {"a": 4.672, "c": 26.696}, "sites": [["Ba", "6c", 0, 0, 0.2654], ["Au", "3a", 0, 0, 0], ["At", "3b", 0, 0, 0.5]], "relaxed_in": "r²SCAN+rVV10", "starting_structure": "a guess, made by putting other elements into another crystal's structure, with its cell estimated from like compounds, by learned potentials and a fit to DFT's volumes"}, "values": {"sites": {"Ba": {"Vzz_1e21_V_per_m2": -4.39, "asymmetry": 0.0, "isotope": "137Ba", "quadrupole_coupling_size_MHz": 25.0, "highest_NQR_line_MHz": 12.5}, "Au": {"Vzz_1e21_V_per_m2": -1.19, "asymmetry": 0.0, "Vzz_axis": "along c", "isotope": "197Au", "quadrupole_coupling_size_MHz": 15.7, "highest_NQR_line_MHz": 7.87}, "At": {"Vzz_1e21_V_per_m2": 12.0, "asymmetry": 0.0}}}, "ground_state": {"method": "r²SCAN+rVV10", "program": "dft", "energy_above_hull_meV_per_atom": 0, "magnetic_order": "none"}, "notes_on_the_results": {"notes": ["By Löwdin's projections in the DFT code, Au's d orbitals hold 9.68 electrons, and dxy + dx²−y² − (dxz + dyz)/2 − dz² is 0.00, with z along the axis of Vzz. These counts move charge from anions to cations, so they compare only between sites with like neighbours, and to about 0.03 electron. A positive imbalance makes Vzz more positive, but uneven p orbitals, which aren't counted, often outweigh it.", "The gradient at Au is less sure than the known error says. Those of linear gold(I) were 11 to 38% too small, and those of square-planar gold(III) up to 1.9 mm/s off, most of all where the measured one is near zero.", "At Ba and At, a coarser mesh of k-points may change the gradient by up to a quarter, or by 0.04 × 10²¹ V/m² where it is small."]}, "run_times": {"this_property": ["r²SCAN+rVV10 single point with electric field gradients (4 atoms, 6,250 k-points): 2.7 min on 4 vCPUs (Intel Xeon).", "r²SCAN+rVV10 single point with electric field gradients on a coarser k-mesh as a check (4 atoms, 2,700 k-points): 79 s on 4 vCPUs (Intel Xeon).", "r²SCAN+rVV10 single point (4 atoms, 256 k-points): 22 s on 4 vCPUs (Intel Xeon).", "Together these used 18 vCPU-minutes."]}}